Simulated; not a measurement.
{"material": "amorphous In₅₁Si₂₇Ge₂₂ oxide", "nominal_atomic_percent": {"Ge": 8.01, "In": 18.58, "O": 63.57, "Si": 9.84}, "how_its_cells_were_made": "The learned potential PET-MAD-S 1.6 cooled 6 melts of about 99 atoms (starting temperature 3700 to 4000 K) at 81 to 89 K/ps, with its pressure corrected to DFT's, to 45% of their starting temperature, and then to 300 K in a few ps. VASP, in r²SCAN+rVV10 without spin, then relaxed each glass's atoms and volume at 0 K. Springs kept the hot anions from pairing. So fast a quench leaves more disorder than a real glass has, and the composition may really crystallise or unmix.", "cells": 6, "density": {"method": "The volume that VASP's r²SCAN+rVV10 gave after the learned potential's quench.", "known_error": "It was 4% from the measured density (root mean square) in 45 oxide glasses and dense films.", "g_per_cm3": 5.08}, "thermal_conductivity": {"method": "Calculated by the harmonic theory of Allen and Feldman, in r²SCAN+rVV10 without spin, by our plane-wave PAW DFT code. That relaxed each cell's atoms again at its volume, to 0.003 eV/Å, and found its force constants by perturbation theory, at 500 eV and Γ. They were interpolated to 4×4×4 wavevectors, with the long-ranged forces of the Born charges. A mode's diffusivity sums its couplings to the others by the heat flux, and we gave that sum's delta function a Gaussian's standard deviation of 1.1 to 1.2 meV, which is four spacings of the lower half of the modes. The modes have Bose–Einstein statistics, and the structure is frozen at every temperature. Anharmonicity, the long free paths of sound waves, any electrons' heat and a film's interfaces are left out.", "known_error": "It usually reads low, and it failed its check on films. For about 55 bulk oxide glasses at room temperature, it gave a median 0.8 of the measured value, and 0.65 to 1.1 for eight in ten. About a quarter of those were measured as diffusivities, which we multiplied by our own heat capacities. For 19 oxide and nitride films the median was 0.8 too, but that range was 0.5 to 1.6, and it predicted the changes between one laboratory's films no better than assuming none. In–Zn and In–Ga–Zn oxides read 0.45 to 0.75, and no oxide of Hf or Zr could be checked. Other temperatures are nearly unchecked, and the cold values can be much lower still, as Si₃N₄'s was at 100 K.", "numerical_tests": "In tests on three to fourteen oxide cells each, other k-points, a higher cutoff or HSE06 moved the value at 300 K by under 2%. Twice the atoms moved Al₂O₃'s by 2%, and SiO₂'s by −1 ± 8%. VASP's force constants, with our own sum, agreed within 3% in two cells.", "at_300_k_w_per_m_k": 0.632, "its_standard_error_over_the_cells": 0.009, "by_cell_at_300_k_w_per_m_k": {"1": 0.63, "2": 0.667, "3": 0.625, "4": 0.611, "5": 0.611, "6": 0.648}, "thermal_diffusivity_at_300_k_mm2_per_s": 0.281, "by_temperature_w_per_m_k": {"100 K": 0.374, "150 K": 0.481, "200 K": 0.55, "250 K": 0.598, "300 K": 0.632, "400 K": 0.675, "500 K": 0.7, "600 K": 0.715}}, "minimum_thermal_conductivity": {"method": "Cahill and Pohl's formula, for comparison, with the speeds of sound from Voigt's averages of VASP's r²SCAN+rVV10 elastic constants. For those a learned potential proposed how the ions follow a strain.", "known_error": "For about 75 oxides and nitrides, the value at 300 K was a median 1.0 times the measured one, and 0.7 to 1.6 for eight in ten. Such cells' Young's moduli average about a fifth under the measured ones, so the speeds are probably a tenth low.", "longitudinal_and_transverse_speeds_km_per_s": [4.94, 2.56], "at_300_k_w_per_m_k": 0.91, "at_high_temperature_w_per_m_k": 1.0}, "thermodynamics": {"method": "Our harmonic sums over the same r²SCAN+rVV10 modes of our DFT code, at constant volume.", "known_error": "They weren't checked against measurements. They leave out anharmonicity, expansion, the glass transition and the configurational entropy.", "heat_capacity_j_per_g_k": {"100 K": 0.19, "150 K": 0.278, "200 K": 0.347, "250 K": 0.401, "300 K": 0.443, "400 K": 0.5, "500 K": 0.536, "600 K": 0.559}, "vibrational_entropy_at_300_k_j_per_k_and_mole_of_atoms": 19.1, "zero_point_energy_mev_per_atom": 77.8}, "vibrations": {"method": "Our sums over the same harmonic r²SCAN+rVV10 modes and Allen–Feldman diffusivities of our DFT code, with the cells pooled. A participation ratio is 1 where all atoms share a mode's energy equally.", "known_error": "They weren't checked against measurements. In four cells of various glasses, VASP's wavenumbers agreed within about 5 cm⁻¹ (root mean square). So small a cell describes the lowest band poorly, and overstates a localised mode's participation ratio.", "columns": ["per cent of the modes", "their mean diffusivity in mm²/s", "per cent of the conductivity at 300 K", "their mean participation ratio at Γ", "per cent of the infrared intensity at Γ, by the Born charges of every cell"], "by_wavenumber_per_cm": {"0 to 100": [9.8, 0.54, 26.4, 0.25, 1.0], "100 to 200": [18.2, 0.381, 33.4, 0.35, 4.6], "200 to 300": [15.1, 0.247, 16.7, 0.39, 7.9], "300 to 400": [11.6, 0.182, 8.5, 0.31, 8.8], "400 to 500": [11.5, 0.189, 7.5, 0.28, 14.4], "500 to 600": [9.3, 0.153, 4.2, 0.21, 10.0], "600 to 700": [5.7, 0.076, 1.1, 0.11, 6.9], "700 to 800": [5.1, 0.073, 0.7, 0.09, 9.5], "800 to 900": [5.2, 0.091, 0.7, 0.08, 11.8], "900 to 1000": [4.8, 0.115, 0.6, 0.1, 12.7], "1000 to 1100": [2.8, 0.1, 0.2, 0.06, 8.7], "1100 to 1200": [0.9, 0.076, 0.0, 0.03, 3.6]}}, "dielectric_response": {"method": "Perturbation theory in r²SCAN+rVV10 by our DFT code, on a shifted 2×2×2 mesh, with the ions' part from the harmonic modes at Γ. One soft mode can dominate that part in a cell, so these are medians over every cell.", "known_error": "These weren't themselves checked against measurements. In 356 oxide cells both constants were a median 2% above those of a method in VASP, whose static constant erred by about 25% against measured oxides. That one was 1.6 to 1.8 times too high for five of nine films with much La or Zr, and only 0.4 to 0.6 of the four highest measured constants, those of Nb₂O₅, SrTa₂O₆, LaLuO₃ and a bismuth borate.", "electronic_dielectric_constant": 3.42, "static_dielectric_constant": 10.7, "mean_born_charges_e": {"Ge": 3.38, "In": 3.26, "O": -1.89, "Si": 3.29}}, "run_times": ["r²SCAN+rVV10 relaxation, perturbation theory with a field and Allen–Feldman sums in our DFT code, 6 runs (96 to 104 atoms): 503 to 654 s each on 16 vCPUs (AMD EPYC)."]}